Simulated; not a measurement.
{"formula": "Ti2RuRh9", "space_group": "P4/mmm", "property": "plasma frequency and Fermi velocity", "method": {"name": "r²SCAN", "program": "The DFT code and BoltzTraP2 26.3.1", "known_error": "In our tests on 28 metals, its plasma frequencies missed the measured ones by 13% in the median and were mostly too high, most of all in the magnets Fe and FeSn, at 1.7 and 2.6 times the measured."}, "notes": ["BoltzTraP2 interpolated the bands from 1944 irreducible k-points. The sums over the Fermi surface are at 300 K, without spin–orbit coupling. The plasma frequency is Drude's, unscreened. All electrons are taken to have one mean free path λ, which isn't calculated. Correlations that make electrons heavier are left out."], "values": {"plasma_frequency_eV": 5.17, "rms_fermi_velocity_1e5_m_per_s": 4.44, "resistivity_times_mean_free_path_1e-16_ohm_m2": 8.91, "lowest_plasma_frequency_eV": 3.72, "highest_plasma_frequency_eV": 5.75, "resistivity_times_mean_free_path_along_best_axis_1e-16_ohm_m2": 7.25, "resistivity_times_mean_free_path_along_worst_axis_1e-16_ohm_m2": 16.4}, "structure": {"cell": {"a": 3.805, "c": 11.486}, "sites": [["Ti", "2g", 0, 0, 0.3384], ["Ru", "1a", 0, 0, 0], ["Rh", "1c", 0.5, 0.5, 0], ["Rh", "2e", 0, 0.5, 0.5], ["Rh", "2h", 0.5, 0.5, 0.3314], ["Rh", "4i", 0, 0.5, 0.1632]], "relaxed_in": "r²SCAN", "starting_structure": "a calculated one from the Alexandria database"}, "ground_state": {"method": "r²SCAN", "program": "dft", "energy_above_hull_meV_per_atom": 16, "magnetic_order": "none"}, "notes_on_the_results": {"notes": ["The plasma frequency is 5.75 eV in the ab plane and 3.72 along c, with a root mean square of 5.17. On their own k-mesh, these sums have 0.72 states per eV and atom at the Fermi level.", "The resistivity times λ is 7.25 × 10⁻¹⁶ Ω m² in the ab plane and 16.4 along c, with a harmonic mean of 8.91."]}, "run_times": {"this_property": ["r²SCAN single point with band energies (12 atoms, 256 k-points, bands at 56 k-points): 31 s on 4 vCPUs (Intel Xeon).", "r²SCAN single point with band energies, 10 runs (12 atoms, 256 k-points): from 6 s (bands at 126 k-points) to 39 s (bands at 320 k-points) on 16 vCPUs, summing to 3.0 min.", "BoltzTraP2, band interpolation and Boltzmann transport, 5 runs (12 atoms): from 7 s (16 bands, 126 irreducible k-points) to 42 s (16 bands, 1,944 irreducible k-points) on 4 vCPUs (AMD EPYC), summing to 78 s.", "Together these used 55 vCPU-minutes."]}}